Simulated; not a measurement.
{"material": "amorphous SiO₂/largely crystalline HfO₂ with an oxide layer of 75% Rb and 25% Ti", "family": "dipole layers between amorphous silica and largely crystalline hafnia", "design": {"dopant": "Ti", "codopant": "Rb", "share": 75}, "added_cations_1e14_per_cm2": {"Rb": 5.44, "Ti": 1.81}, "method": "Learned potentials made this structure. NEP89 quenched the two films, and PET-MAD relaxed them, and then, with every mass set to 25 u, melted the middle of the stack at 5000 K, held it at 3200 K for 4.5 ps, cooled it to 1400 K in 9 ps and then to 100 K, and relaxed it. r²SCAN at 500 eV (PAW, Γ point, dipole correction) then relaxed it for up to 12 steps, towards 0.12 eV/Å. Atoms tagged 0 stayed where the potentials put them, and those tagged 2 moved as one body. The undoped stacks' and crystalline oxides' values were calculated beforehand in the DFT code, with the same PAW files. A threshold shift is the vacuum step of a blank, which is the same stack with a layer of HfO₂, less this stack's.", "check_against_measurements": "This method missed its check: for six elements, differences between mean shifts were 0.32 V off, where 0.25 was allowed and predicting no change gives 0.44. That supports a large change's direction, and not its size. The other quantities are unchecked. No measured shift was compared for Rb. Measured with Ti alone, in other stacks: about +0.25 V for 1 nm of its oxide (Maeng et al., Applied Physics Letters 96, 082905, 2010).", "limits": "There is no silicon channel, gate metal or fixed charge, and the layer was put at the interface by hand. The potentials have no explicit long-range electrostatics. PET-MAD's energies favour large dipoles more than r²SCAN's do, so it probably exaggerates differences between layers. The slab's free faces can set its gap. The melt's height is fixed by an assumed volume for each oxide, which the added thickness mostly repeats.", "note": "This is one small glass. Its step scatters from glass to glass by 0.6 to 1.2 V, depending on the layer, so only the mean of many is a prediction. A state's shares are as the DFT code divides it among the atoms, and another division would give other shares.", "zero_of_the_shifts": "The blank only adds HfO₂ to HfO₂, which should shift nothing, yet its vacuum step lies 0.26 ± 0.05 V from that of the stack with no layer, for an unknown cause. So the zero of these shifts is unsure by about that much, and those from the blank were mostly more negative than the measured ones.", "threshold_shift_of_all_cells_V": {"mean": -1.564, "standard_error": 0.106, "cells": 126, "mean_from_the_stack_with_no_layer": -1.302}, "r2SCAN": {"vacuum_step_hafnia_less_silica_eV": 0.849, "slab_gap_eV": 3.164, "highest_filled_state_shares": {"O": 0.95, "Si": 0.0, "Hf": 0.05, "Ti": 0.0, "Rb": 0.0}, "lowest_empty_state_shares": {"O": 0.19, "Si": 0.02, "Hf": 0.0, "Ti": 0.79, "Rb": 0.01}, "threshold_shift_V": -2.271, "largest_force_left_eV_per_angstrom": 0.445, "dopants": {"Rb": {"effective_coordination_number": 5.15, "oxygen_bond_angstrom": 2.927, "share_of_its_oxygens_on_Si": 0.48, "share_of_its_oxygens_on_Hf": 0.52}, "Ti": {"effective_coordination_number": 4.39, "oxygen_bond_angstrom": 1.882, "share_of_its_oxygens_on_Si": 0.33, "share_of_its_oxygens_on_Hf": 0.56}}, "Si_O_Si_bridges": 45, "oxygens_on_one_Si": 6, "O_O_bonds": 0}, "structure_from_the_learned_potentials": {"cell_angstrom": [10.5, 10.5, 29.0], "elements": "O O Si O O O O O O Si Si O Si Si Si O O O Si O O O Si O O O Si Si O O Si O O O Si O Si O O Si O O O O O Si O Si O Si Si O O Si Si Si O O O O O Si O O O O Si Si O O O O Hf Hf O Hf O O Hf O Hf O O Hf Hf O Hf O Hf O O O O O O Hf O O O O O Hf O Hf O O Hf Hf O O Hf O O O O O O O O O Hf O O O O Hf O O Hf Hf Hf O O Hf O Hf Hf O O O O O Hf O O O Ti Rb Ti O O O Rb Rb Rb O O Rb Rb", "tags": "100001000111110101000100000111101001000111011101100111001001000100101010111212121111222121222211111122111121212122212122121122121111222222221122111111111111111", "positions_angstrom": [[5.219, 4.212, 10.132], [2.27, 1.735, 8.383], [4.449, 5.534, 6.185], [8.019, 7.15, 5.192], [8.524, 3.012, 6.417], [0.101, 5.114, 10.467], [5.318, 6.712, 5.444], [0.569, 9.319, 8.632], [6.514, 10.289, 7.683], [3.016, 0.79, 9.563], [2.3, 7.803, 12.331], [5.836, 8.622, 9.768], [3.815, 4.487, 10.909], [1.718, 2.18, 11.67], [6.81, 8.898, 8.5], [8.386, 2.886, 13.413], [5.598, 1.404, 5.82], [8.341, 9.026, 9.145], [6.651, 0.181, 6.084], [6.735, 7.722, 7.39], [9.37, 0.597, 7.836], [4.232, 1.567, 13.156], [8.494, 4.187, 7.53], [1.124, 5.967, 8.308], [9.398, 8.479, 6.883], [2.342, 7.92, 7.161], [1.857, 1.486, 6.795], [9.847, 3.679, 10.182], [4.42, 1.162, 10.312], [2.613, 6.638, 13.506], [7.471, 3.353, 12.248], [7.057, 4.287, 8.23], [4.34, 5.493, 12.02], [2.818, 5.676, 6.091], [5.484, 4.293, 8.574], [3.898, 4.328, 14.513], [4.62, 2.615, 6.317], [8.17, 0.663, 5.648], [8.886, 5.684, 7.113], [5.301, 8.673, 11.35], [1.34, 8.877, 12.934], [6.184, 7.43, 12.017], [1.88, 10.378, 6.563], [3.756, 8.346, 11.665], [0.297, 2.616, 10.917], [1.422, 5.918, 9.908], [4.791, 5.529, 7.78], [3.629, 5.948, 14.67], [5.71, 10.128, 11.971], [1.972, 9.331, 7.796], [1.638, 6.504, 6.841], [8.393, 3.737, 10.885], [1.991, 0.805, 10.829], [5.67, 6.034, 12.757], [9.27, 1.555, 6.513], [6.573, 7.714, 5.77], [1.556, 7.123, 10.962], [0.367, 1.914, 6.236], [4.869, 4.063, 5.585], [6.363, 2.252, 11.743], [4.868, 2.918, 7.919], [9.285, 6.987, 6.231], [3.149, 9.836, 8.788], [6.825, 4.9, 12.6], [9.59, 3.572, 8.558], [6.321, 9.27, 5.298], [5.105, 1.204, 11.863], [9.541, 9.507, 8.139], [2.918, 3.264, 11.414], [3.066, 2.214, 5.998], [2.85, 5.192, 9.851], [0.346, 6.641, 5.84], [4.825, 4.177, 19.677], [8.302, 4.154, 19.701], [3.114, 0.323, 20.022], [3.089, 0.602, 22.27], [6.566, 0.312, 20.177], [8.339, 9.694, 21.792], [4.803, 9.401, 19.613], [6.588, 7.289, 23.805], [10.008, 1.625, 18.32], [10.072, 0.315, 20.107], [10.093, 8.283, 19.8], [6.549, 1.582, 18.658], [10.089, 5.85, 22.282], [3.085, 4.475, 23.755], [8.342, 3.185, 23.378], [4.902, 0.247, 18.088], [4.84, 8.436, 23.376], [4.932, 8.017, 18.009], [1.34, 6.966, 21.989], [4.838, 1.72, 21.985], [4.839, 6.968, 21.987], [3.087, 9.726, 23.738], [6.6, 8.324, 19.95], [8.402, 9.404, 19.621], [5.19, 6.49, 14.233], [1.275, 0.282, 18.081], [1.276, 7.888, 17.971], [1.516, 5.316, 18.092], [10.087, 7.288, 23.804], [3.089, 5.849, 22.282], [3.076, 8.281, 19.696], [1.43, 4.139, 19.718], [4.918, 2.746, 18.124], [10.105, 5.58, 20.024], [6.588, 5.852, 22.279], [3.154, 1.584, 18.295], [10.093, 2.035, 23.798], [8.13, 2.747, 18.222], [8.339, 8.439, 23.376], [6.559, 5.592, 20.206], [8.344, 4.444, 21.799], [1.343, 1.719, 21.98], [1.334, 9.691, 21.791], [6.534, 3.05, 20.092], [6.591, 9.731, 23.748], [8.316, 7.94, 18.036], [4.844, 9.692, 21.792], [10.094, 4.478, 23.756], [1.305, 9.389, 19.563], [3.089, 2.032, 23.805], [8.13, 5.47, 18.215], [10.124, 5.576, 16.468], [4.835, 4.442, 21.799], [4.838, 3.185, 23.38], [10.107, 3.061, 19.772], [6.59, 4.478, 23.75], [3.142, 6.768, 18.209], [6.58, 6.836, 18.593], [10.026, 6.7, 18.269], [3.099, 5.581, 20.09], [8.338, 6.968, 21.987], [10.091, 0.6, 22.272], [6.589, 2.038, 23.801], [1.339, 8.435, 23.376], [6.589, 0.603, 22.273], [3.092, 7.286, 23.808], [10.088, 9.729, 23.747], [8.34, 1.719, 21.985], [4.928, 5.524, 18.184], [3.129, 2.991, 19.879], [1.342, 3.184, 23.378], [1.339, 4.44, 21.796], [1.602, 3.819, 15.172], [1.468, 2.822, 18.061], [0.66, 4.039, 16.648], [5.031, 9.528, 15.551], [2.979, 2.644, 14.533], [3.176, 1.67, 15.994], [8.299, 0.284, 18.134], [10.016, 2.623, 16.537], [7.518, 4.031, 15.819], [9.774, 0.21, 12.439], [10.405, 5.061, 13.532], [3.251, 6.586, 16.09], [1.532, 2.038, 13.236], [8.073, 6.449, 10.264], [1.154, 9.437, 15.614]]}, "structure_after_r2SCAN": {"cell_angstrom": [10.5, 10.5, 29.0], "elements": "O O Si O O O O O O Si Si O Si Si Si O O O Si O O O Si O O O Si Si O O Si O O O Si O Si O O Si O O O O O Si O Si O Si Si O O Si Si Si O O O O O Si O O O O Si Si O O O O Hf Hf O Hf O O Hf O Hf O O Hf Hf O Hf O Hf O O O O O O Hf O O O O O Hf O Hf O O Hf Hf O O Hf O O O O O O O O O Hf O O O O Hf O O Hf Hf Hf O O Hf O Hf Hf O O O O O Hf O O O Ti Rb Ti O O O Rb Rb Rb O O Rb Rb", "tags": "100001000111110101000100000111101001000111011101100111001001000100101010111212121111222121222211111122111121212122212122121122121111222222221122111111111111111", "positions_angstrom": [[5.182, 4.095, 10.119], [2.27, 1.735, 8.383], [4.449, 5.534, 6.185], [8.019, 7.15, 5.192], [8.524, 3.012, 6.417], [0.135, 5.094, 10.481], [5.318, 6.712, 5.444], [0.569, 9.319, 8.632], [6.514, 10.289, 7.683], [3.012, 0.787, 9.548], [2.248, 7.76, 12.221], [5.806, 8.648, 9.756], [3.774, 4.37, 10.874], [1.598, 2.09, 11.603], [6.81, 8.898, 8.5], [8.369, 3.027, 13.368], [5.598, 1.404, 5.82], [8.338, 9.028, 9.14], [6.651, 0.181, 6.084], [6.735, 7.722, 7.39], [9.37, 0.597, 7.836], [4.22, 1.536, 13.124], [8.494, 4.187, 7.53], [1.124, 5.967, 8.308], [9.398, 8.479, 6.883], [2.342, 7.92, 7.161], [1.857, 1.486, 6.795], [9.796, 3.716, 10.176], [4.405, 1.175, 10.308], [2.569, 6.572, 13.355], [7.451, 3.44, 12.184], [7.057, 4.287, 8.23], [4.287, 5.51, 11.873], [2.818, 5.676, 6.091], [5.484, 4.293, 8.574], [3.77, 4.192, 14.328], [4.62, 2.615, 6.317], [8.17, 0.663, 5.648], [8.886, 5.684, 7.113], [5.262, 8.701, 11.324], [1.126, 8.684, 12.811], [6.125, 7.472, 12.038], [1.88, 10.378, 6.563], [3.709, 8.419, 11.676], [0.202, 2.598, 10.893], [1.462, 5.816, 9.859], [4.791, 5.529, 7.78], [3.51, 5.792, 14.505], [5.718, 10.14, 11.949], [1.972, 9.331, 7.796], [1.638, 6.504, 6.841], [8.344, 3.894, 10.847], [1.945, 0.76, 10.755], [5.59, 6.034, 12.662], [9.27, 1.555, 6.513], [6.573, 7.714, 5.77], [1.658, 7.079, 10.811], [0.367, 1.914, 6.236], [4.869, 4.063, 5.585], [6.361, 2.28, 11.753], [4.868, 2.918, 7.919], [9.285, 6.987, 6.231], [3.149, 9.836, 8.788], [6.766, 4.942, 12.567], [9.59, 3.572, 8.558], [6.321, 9.27, 5.298], [5.115, 1.208, 11.841], [9.541, 9.507, 8.139], [2.831, 3.21, 11.471], [3.066, 2.214, 5.998], [2.814, 4.984, 9.75], [0.346, 6.641, 5.84], [4.538, 3.792, 19.38], [8.009, 3.762, 19.398], [2.812, -0.072, 19.715], [2.782, 0.191, 21.96], [6.271, -0.092, 19.848], [8.032, 9.283, 21.481], [4.498, 9.032, 19.323], [6.281, 6.878, 23.494], [9.725, 1.23, 18.032], [9.75, -0.086, 19.762], [9.752, 7.887, 19.47], [6.257, 1.224, 18.358], [9.782, 5.439, 21.971], [2.778, 4.065, 23.444], [8.035, 2.774, 23.067], [4.596, -0.123, 17.775], [4.533, 8.026, 23.065], [4.645, 7.653, 17.749], [1.033, 6.555, 21.678], [4.531, 1.31, 21.674], [4.532, 6.557, 21.676], [2.78, 9.315, 23.428], [6.305, 7.924, 19.685], [8.07, 9.023, 19.3], [5.08, 6.384, 14.167], [1.0, -0.091, 17.768], [0.972, 7.523, 17.672], [1.197, 4.946, 17.793], [9.78, 6.877, 23.494], [2.782, 5.438, 21.971], [2.764, 7.9, 19.42], [1.118, 3.757, 19.426], [4.64, 2.39, 17.826], [9.818, 5.185, 19.709], [6.281, 5.441, 21.968], [2.864, 1.23, 18.038], [9.786, 1.624, 23.487], [7.846, 2.382, 17.887], [8.032, 8.029, 23.066], [6.251, 5.17, 19.901], [8.037, 4.033, 21.488], [1.036, 1.309, 21.669], [1.028, 9.28, 21.48], [6.25, 2.648, 19.795], [6.284, 9.321, 23.437], [7.957, 7.585, 17.68], [4.538, 9.282, 21.482], [9.787, 4.067, 23.445], [0.987, 8.999, 19.247], [2.782, 1.621, 23.494], [7.841, 5.119, 17.945], [9.801, 5.174, 16.193], [4.528, 4.031, 21.488], [4.532, 2.774, 23.069], [9.798, 2.661, 19.487], [6.283, 4.068, 23.439], [2.827, 6.39, 17.977], [6.27, 6.453, 18.338], [9.722, 6.33, 17.98], [2.796, 5.181, 19.784], [8.031, 6.558, 21.677], [9.784, 0.19, 21.961], [6.282, 1.627, 23.49], [1.032, 8.024, 23.065], [6.282, 0.192, 21.962], [2.785, 6.875, 23.497], [9.782, 9.319, 23.436], [8.034, 1.309, 21.674], [4.632, 5.151, 17.887], [2.836, 2.608, 19.583], [1.035, 2.773, 23.067], [1.032, 4.029, 21.486], [1.411, 3.631, 14.962], [1.138, 2.443, 17.796], [0.353, 3.658, 16.37], [5.981, 8.972, 15.616], [2.87, 2.475, 14.364], [2.936, 1.473, 15.788], [7.96, -0.105, 17.771], [9.789, 2.151, 16.187], [6.918, 3.845, 15.611], [9.623, 0.726, 13.927], [10.421, 5.244, 13.579], [2.995, 6.346, 15.896], [1.464, 1.807, 13.152], [9.09, 7.343, 11.42], [2.03, 9.153, 15.452]]}, "run_times": ["melt and quench of 2 cells with the learned potential PET-MAD, 64 runs (159 atoms): 2,963 to 5,869 s each on 4 vCPUs (AMD EPYC, Intel Xeon).", "r²SCAN relaxation, 126 runs (159 atoms): 98 to 1,283 s each on 16 vCPUs (AMD EPYC, Intel Xeon).", "HSE06 single point, 4 runs (159 atoms): 597 to 708 s each on 16 vCPUs (AMD EPYC)."]}